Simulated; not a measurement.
{"material": "amorphous Al₀.₆Mg₀.₄O₁.₃ on 4H-SiC", "family": "amorphous insulators on GaN and silicon carbide", "design": {"channel": "4H-SiC", "host": "Al", "guest": "Mg", "share": 0.4, "nitrogen": 0}, "what": "one periodic stack of amorphous Al₀.₆Mg₀.₄O₁.₃ and 4H-SiC(0001), with two interfaces", "formula": "Al30Mg20C120H24O77Si120", "method": "Quenched from the melt with the learned potential PET-MAD, and partly relaxed in r²SCAN with the channel's inner planes held. The barriers use this stack's line-up, HSE06 edges for the channel, and dielectric-dependent PBE0 edges for the vibrating glass. The channel is two mirrored halves, whose backs are capped with hydrogen and face each other across a gap.", "check_against_measurements": {"summary": "Barriers for holes were compared with 18 photoemission values from three groups, mostly of simple oxides on GaN. A change of insulator within one group's values was 0.63 eV off, against 1.03 eV for predicting no change, but among the metal oxides alone it was hardly better than predicting no change. Barriers for electrons failed the same check (1.6 eV off, no better than no change), and oxynitrides, the interface's own dipole and the other properties are unchecked.", "properties": {"barrier for holes": {"bar": "missed, with an error in a change of 0.63 eV, where 0.5 was allowed and predicting no change gives 1.03", "least_change_taken_as_resolved": "0.65 eV"}}, "failed": {"barrier for electrons": "an error in a change of 1.63 eV, against a bar of 0.50 and 1.60 for predicting no change"}}, "known_limit": "Against 12 measured cases on GaN and SiC, ten of this method's conduction edges were within about 0.8 eV, as often high as low. MgO's was about 3 eV too low, and that of an oxide of Al and Ti 1.5 eV too high. So a change in the barrier for electrons between insulators was no better than predicting none.", "caveats": ["By our own rule, a cell is partly crystallised if its cations' strongest Bragg peak is over half a perfect crystal's. Glassy ones have 0.15 to 0.4 of it, and some lie between.", "The hybrid's gaps of these glasses can miss those of real films by about 2 eV either way. Silica's is 9.9 eV against a measured 8.9 (Afanas'ev and Stesmans, 2000), and MgO's barriers on GaN are 2.3 eV for holes and 0.1 for electrons, against a measured 1.2 and 2.8 (Supardan and colleagues, 2019)."], "against_photoemission": "This very pair wasn't compared. In the check's Al₂O₃ on 4H-SiC, the insulator's conduction edge over the channel's valence edge is 0.82 eV below one group's measured value, and the barrier for holes is 0.71 eV above one group's measured value. This design may miss by another amount.", "quench_ps": 13.8, "partly_crystallised": false, "strongest_bragg_peak_of_the_cations": 0.244, "barriers_ev": {"electrons": 1.382, "holes": 2.333}, "r2scan_gap_at_one_k_point_ev": 1.236, "largest_force_left_ev_angstrom": 0.104, "structure_from_learned_potential": {"lattice_angstrom": [[9.228, 5.328, 0.0], [-9.228, 5.328, 0.0], [0.0, 0.0, 44.894]], "sites_fractional": [["Si", 0.0015, 0.5061, 0.6106], ["Si", 0.165, 0.8333, 0.6106], ["Si", 0.998, 0.998, 0.6116], ["Si", 0.1659, 0.3318, 0.6027], ["Si", 0.33, 0.6666, 0.6106], ["Si", 0.3375, 0.1669, 0.6107], ["Si", 0.5053, 0.5032, 0.6102], ["Si", 0.6643, 0.8317, 0.6109], ["Si", 0.499, 0.9996, 0.6103], ["Si", 0.6645, 0.3349, 0.6101], ["Si", 0.8345, 0.6684, 0.6101], ["Si", 0.828, 0.1644, 0.6107], ["C", 0.167, 0.668, 0.5961], ["C", 0.3318, 0.9987, 0.5963], ["C", 0.1672, 0.1651, 0.5972], ["C", 0.3342, 0.5006, 0.5972], ["C", 0.4977, 0.8311, 0.5967], ["C", 0.4993, 0.335, 0.5961], ["C", 0.6685, 0.6686, 0.5959], ["C", 0.8318, 0.9994, 0.5971], ["C", 0.6643, 0.168, 0.5961], ["C", 0.8332, 0.5003, 0.5965], ["C", 0.0, 0.8339, 0.5962], ["C", 0.9992, 0.3348, 0.5975], ["Si", 0.1669, 0.6676, 0.5542], ["Si", 0.3332, 0.9996, 0.5544], ["Si", 0.1667, 0.1655, 0.5539], ["Si", 0.3342, 0.5008, 0.5537], ["Si", 0.4995, 0.8332, 0.5545], ["Si", 0.5003, 0.3335, 0.5542], ["Si", 0.6677, 0.6674, 0.5542], ["Si", 0.8324, 0.999, 0.5548], ["Si", 0.6657, 0.1666, 0.5543], ["Si", 0.8333, 0.5002, 0.5544], ["Si", 0.9997, 0.8332, 0.5544], ["Si", 0.999, 0.3336, 0.5539], ["C", 0.1667, 0.5, 0.5404], ["C", 0.3333, 0.8333, 0.5404], ["C", 0.1667, 1.0, 0.5404], ["C", 0.3333, 0.3333, 0.5404], ["C", 0.5, 0.6667, 0.5404], ["C", 0.5, 0.1667, 0.5404], ["C", 0.6667, 0.5, 0.5404], ["C", 0.8333, 0.8333, 0.5404], ["C", 0.6667, 1.0, 0.5404], ["C", 0.8333, 0.3333, 0.5404], ["C", 0.0, 0.6667, 0.5404], ["C", 0.0, 0.1667, 0.5404], ["Si", 0.1667, 0.5, 0.4983], ["Si", 0.3333, 0.8333, 0.4983], ["Si", 0.1667, 1.0, 0.4983], ["Si", 0.3333, 0.3333, 0.4983], ["Si", 0.5, 0.6667, 0.4983], ["Si", 0.5, 0.1667, 0.4983], ["Si", 0.6667, 0.5, 0.4983], ["Si", 0.8333, 0.8333, 0.4983], ["Si", 0.6667, 1.0, 0.4983], ["Si", 0.8333, 0.3333, 0.4983], ["Si", 0.0, 0.6667, 0.4983], ["Si", 0.0, 0.1667, 0.4983], ["C", 0.1667, 0.6667, 0.4842], ["C", 0.3333, 0.0, 0.4842], ["C", 0.1667, 0.1667, 0.4842], ["C", 0.3333, 0.5, 0.4842], ["C", 0.5, 0.8333, 0.4842], ["C", 0.5, 0.3333, 0.4842], ["C", 0.6667, 0.6667, 0.4842], ["C", 0.8333, 0.0, 0.4842], ["C", 0.6667, 0.1667, 0.4842], ["C", 0.8333, 0.5, 0.4842], ["C", 0.0, 0.8333, 0.4842], ["C", 0.0, 0.3333, 0.4842], ["Si", 0.1667, 0.6667, 0.4422], ["Si", 0.3333, 0.0, 0.4422], ["Si", 0.1667, 0.1667, 0.4422], ["Si", 0.3333, 0.5, 0.4422], ["Si", 0.5, 0.8333, 0.4422], ["Si", 0.5, 0.3333, 0.4422], ["Si", 0.6667, 0.6667, 0.4422], ["Si", 0.8333, 0.0, 0.4422], ["Si", 0.6667, 0.1667, 0.4422], ["Si", 0.8333, 0.5, 0.4422], ["Si", 0.0, 0.8333, 0.4422], ["Si", 0.0, 0.3333, 0.4422], ["C", 1.0, 0.5, 0.4283], ["C", 0.1667, 0.8333, 0.4283], ["C", 0.0, 0.0, 0.4283], ["C", 0.1667, 0.3333, 0.4283], ["C", 0.3333, 0.6667, 0.4283], ["C", 0.3333, 0.1667, 0.4283], ["C", 0.5, 0.5, 0.4283], ["C", 0.6667, 0.8333, 0.4283], ["C", 0.5, 1.0, 0.4283], ["C", 0.6667, 0.3333, 0.4283], ["C", 0.8333, 0.6667, 0.4283], ["C", 0.8333, 0.1667, 0.4283], ["Si", 1.0, 0.5, 0.3861], ["Si", 0.1667, 0.8333, 0.3861], ["Si", 0.0, 0.0, 0.3861], ["Si", 0.1667, 0.3333, 0.3861], ["Si", 0.3333, 0.6667, 0.3861], ["Si", 0.3333, 0.1667, 0.3861], ["Si", 0.5, 0.5, 0.3861], ["Si", 0.6667, 0.8333, 0.3861], ["Si", 0.5, 1.0, 0.3861], ["Si", 0.6667, 0.3333, 0.3861], ["Si", 0.8333, 0.6667, 0.3861], ["Si", 0.8333, 0.1667, 0.3861], ["C", 0.1667, 0.6667, 0.372], ["C", 0.3333, 0.0, 0.372], ["C", 0.1667, 0.1667, 0.372], ["C", 0.3333, 0.5, 0.372], ["C", 0.5, 0.8333, 0.372], ["C", 0.5, 0.3333, 0.372], ["C", 0.6667, 0.6667, 0.372], ["C", 0.8333, 0.0, 0.372], ["C", 0.6667, 0.1667, 0.372], ["C", 0.8333, 0.5, 0.372], ["C", 0.0, 0.8333, 0.372], ["C", 0.0, 0.3333, 0.372], ["H", 0.1667, 0.6667, 0.3482], ["H", 0.3333, 0.0, 0.3482], ["H", 0.1667, 0.1667, 0.3482], ["H", 0.3333, 0.5, 0.3482], ["H", 0.5, 0.8333, 0.3482], ["H", 0.5, 0.3333, 0.3482], ["H", 0.6667, 0.6667, 0.3482], ["H", 0.8333, 0.0, 0.3482], ["H", 0.6667, 0.1667, 0.3482], ["H", 0.8333, 0.5, 0.3482], ["H", 0.0, 0.8333, 0.3482], ["H", 0.0, 0.3333, 0.3482], ["Si", 0.9958, 0.5007, 0.9989], ["Si", 0.1661, 0.8361, 0.0005], ["Si", 0.9975, 0.005, 0.0022], ["Si", 0.162, 0.3329, 0.9994], ["Si", 0.3334, 0.6687, 0.9983], ["Si", 0.3275, 0.167, 0.9994], ["Si", 0.4977, 0.5061, 0.9997], ["Si", 0.6631, 0.8344, 0.9989], ["Si", 0.4946, 0.9996, 0.9984], ["Si", 0.6637, 0.3372, 0.0015], ["Si", 0.8321, 0.67, 0.0019], ["Si", 0.828, 0.1666, 0.9986], ["C", 0.1653, 0.6674, 0.0127], ["C", 0.3313, 0.0023, 0.0138], ["C", 0.1642, 0.1686, 0.0147], ["C", 0.3293, 0.5009, 0.0132], ["C", 0.4978, 0.8347, 0.0137], ["C", 0.4955, 0.3358, 0.0135], ["C", 0.6656, 0.6695, 0.0141], ["C", 0.8291, 0.0018, 0.0137], ["C", 0.6633, 0.1677, 0.0127], ["C", 0.8319, 0.5032, 0.0148], ["C", 0.9987, 0.8369, 0.0143], ["C", 0.9951, 0.3334, 0.0131], ["Si", 0.167, 0.6667, 0.0555], ["Si", 0.3333, 0.0004, 0.0559], ["Si", 0.1666, 0.1673, 0.0564], ["Si", 0.3325, 0.5003, 0.0557], ["Si", 0.4995, 0.8335, 0.0556], ["Si", 0.4989, 0.3338, 0.0559], ["Si", 0.6662, 0.6671, 0.0562], ["Si", 0.8321, 0.0004, 0.0561], ["Si", 0.6662, 0.1664, 0.0556], ["Si", 0.8333, 0.5005, 0.0565], ["Si", 1.0, 0.834, 0.0566], ["Si", 0.999, 0.3333, 0.0556], ["C", 0.1667, 0.5, 0.07], ["C", 0.3333, 0.8333, 0.07], ["C", 0.1667, 1.0, 0.07], ["C", 0.3333, 0.3333, 0.07], ["C", 0.5, 0.6667, 0.07], ["C", 0.5, 0.1667, 0.07], ["C", 0.6667, 0.5, 0.07], ["C", 0.8333, 0.8333, 0.07], ["C", 0.6667, 1.0, 0.07], ["C", 0.8333, 0.3333, 0.07], ["C", 0.0, 0.6667, 0.07], ["C", 0.0, 0.1667, 0.07], ["Si", 0.1667, 0.5, 0.1122], ["Si", 0.3333, 0.8333, 0.1122], ["Si", 0.1667, 1.0, 0.1122], ["Si", 0.3333, 0.3333, 0.1122], ["Si", 0.5, 0.6667, 0.1122], ["Si", 0.5, 0.1667, 0.1122], ["Si", 0.6667, 0.5, 0.1122], ["Si", 0.8333, 0.8333, 0.1122], ["Si", 0.6667, 1.0, 0.1122], ["Si", 0.8333, 0.3333, 0.1122], ["Si", 0.0, 0.6667, 0.1122], ["Si", 0.0, 0.1667, 0.1122], ["C", 0.1667, 0.6667, 0.1262], ["C", 0.3333, 0.0, 0.1262], ["C", 0.1667, 0.1667, 0.1262], ["C", 0.3333, 0.5, 0.1262], ["C", 0.5, 0.8333, 0.1262], ["C", 0.5, 0.3333, 0.1262], ["C", 0.6667, 0.6667, 0.1262], ["C", 0.8333, 0.0, 0.1262], ["C", 0.6667, 0.1667, 0.1262], ["C", 0.8333, 0.5, 0.1262], ["C", 0.0, 0.8333, 0.1262], ["C", 0.0, 0.3333, 0.1262], ["Si", 0.1667, 0.6667, 0.1683], ["Si", 0.3333, 0.0, 0.1683], ["Si", 0.1667, 0.1667, 0.1683], ["Si", 0.3333, 0.5, 0.1683], ["Si", 0.5, 0.8333, 0.1683], ["Si", 0.5, 0.3333, 0.1683], ["Si", 0.6667, 0.6667, 0.1683], ["Si", 0.8333, 0.0, 0.1683], ["Si", 0.6667, 0.1667, 0.1683], ["Si", 0.8333, 0.5, 0.1683], ["Si", 0.0, 0.8333, 0.1683], ["Si", 0.0, 0.3333, 0.1683], ["C", 1.0, 0.5, 0.1822], ["C", 0.1667, 0.8333, 0.1822], ["C", 0.0, 0.0, 0.1822], ["C", 0.1667, 0.3333, 0.1822], ["C", 0.3333, 0.6667, 0.1822], ["C", 0.3333, 0.1667, 0.1822], ["C", 0.5, 0.5, 0.1822], ["C", 0.6667, 0.8333, 0.1822], ["C", 0.5, 1.0, 0.1822], ["C", 0.6667, 0.3333, 0.1822], ["C", 0.8333, 0.6667, 0.1822], ["C", 0.8333, 0.1667, 0.1822], ["Si", 1.0, 0.5, 0.2243], ["Si", 0.1667, 0.8333, 0.2243], ["Si", 0.0, 0.0, 0.2243], ["Si", 0.1667, 0.3333, 0.2243], ["Si", 0.3333, 0.6667, 0.2243], ["Si", 0.3333, 0.1667, 0.2243], ["Si", 0.5, 0.5, 0.2243], ["Si", 0.6667, 0.8333, 0.2243], ["Si", 0.5, 1.0, 0.2243], ["Si", 0.6667, 0.3333, 0.2243], ["Si", 0.8333, 0.6667, 0.2243], ["Si", 0.8333, 0.1667, 0.2243], ["C", 0.1667, 0.6667, 0.2384], ["C", 0.3333, 0.0, 0.2384], ["C", 0.1667, 0.1667, 0.2384], ["C", 0.3333, 0.5, 0.2384], ["C", 0.5, 0.8333, 0.2384], ["C", 0.5, 0.3333, 0.2384], ["C", 0.6667, 0.6667, 0.2384], ["C", 0.8333, 0.0, 0.2384], ["C", 0.6667, 0.1667, 0.2384], ["C", 0.8333, 0.5, 0.2384], ["C", 0.0, 0.8333, 0.2384], ["C", 0.0, 0.3333, 0.2384], ["H", 0.1667, 0.6667, 0.2622], ["H", 0.3333, 0.0, 0.2622], ["H", 0.1667, 0.1667, 0.2622], ["H", 0.3333, 0.5, 0.2622], ["H", 0.5, 0.8333, 0.2622], ["H", 0.5, 0.3333, 0.2622], ["H", 0.6667, 0.6667, 0.2622], ["H", 0.8333, 0.0, 0.2622], ["H", 0.6667, 0.1667, 0.2622], ["H", 0.8333, 0.5, 0.2622], ["H", 0.0, 0.8333, 0.2622], ["H", 0.0, 0.3333, 0.2622], ["O", 0.0336, 0.3495, 0.6844], ["O", 0.3466, 0.8111, 0.7989], ["O", 0.4902, 0.4826, 0.8453], ["O", 0.308, 0.5302, 0.8034], ["O", 0.94, 0.3819, 0.8857], ["Al", 0.5071, 0.6609, 0.6723], ["O", 0.5002, 0.3493, 0.6917], ["O", 0.499, 0.9978, 0.6464], ["O", 0.8416, 0.0139, 0.6965], ["O", 0.5065, 0.8375, 0.9151], ["O", 0.6351, 0.1774, 0.9007], ["Al", 0.812, 0.9501, 0.8425], ["O", 0.0066, 0.996, 0.6471], ["O", 0.0996, 0.0741, 0.7668], ["Al", 0.9925, 0.1676, 0.9464], ["O", 0.5402, 0.682, 0.755], ["Mg", 0.6724, 0.0126, 0.6733], ["Al", 0.306, 0.412, 0.8346], ["Al", 0.4604, 0.1459, 0.8903], ["O", 0.0478, 0.9076, 0.9144], ["Al", 0.6608, 0.5027, 0.673], ["O", 0.6582, 0.6569, 0.6924], ["O", 0.7394, 0.9668, 0.8066], ["O", 0.7547, 0.2912, 0.7586], ["O", 0.0151, 0.5039, 0.7479], ["O", 0.6695, 0.3588, 0.965], ["O", 0.3953, 0.1289, 0.8536], ["O", 0.1582, 0.8223, 0.6474], ["Al", 0.932, 0.3222, 0.761], ["Mg", 0.1904, 0.0331, 0.8346], ["O", 0.6805, 0.8249, 0.8638], ["O", 0.4864, 0.9947, 0.9625], ["Mg", 0.554, 0.9361, 0.7919], ["Al", 0.148, 0.8465, 0.8936], ["O", 0.6235, 0.1269, 0.8137], ["Mg", 0.6914, 0.6632, 0.7362], ["Al", 0.3412, 0.3506, 0.7073], ["O", 0.3184, 0.991, 0.907], ["O", 0.1531, 0.6611, 0.6941], ["Al", 0.2787, 0.663, 0.8236], ["O", 0.1908, 0.838, 0.7464], ["O", 0.5239, 0.5248, 0.6462], ["O", 0.6506, 0.1813, 0.692], ["Al", 0.0544, 0.1439, 0.7976], ["Mg", 0.5523, 0.4684, 0.8879], ["O", 0.8523, 0.678, 0.9637], ["O", 0.8474, 0.8432, 0.7515], ["O", 0.6759, 0.392, 0.8602], ["Mg", 0.8447, 0.8494, 0.6748], ["Mg", 0.5219, 0.0928, 0.7269], ["Al", 0.0018, 0.8471, 0.95], ["Al", 0.5058, 0.6863, 0.9417], ["Al", 0.6224, 0.3405, 0.7671], ["Al", 0.796, 0.1518, 0.8179], ["O", 0.8158, 0.6427, 0.8232], ["Al", 0.6486, 0.4854, 0.8314], ["O", 0.9736, 0.4977, 0.963], ["O", 0.828, 0.1503, 0.9609], ["O", 0.348, 0.6749, 0.9618], ["Al", 0.006, 0.1881, 0.7017], ["O", 0.3626, 0.6834, 0.8581], ["O", 0.866, 0.1358, 0.8526], ["Al", 0.7664, 0.3595, 0.8894], ["O", 0.0976, 0.8457, 0.8567], ["O", 0.6551, 0.3433, 0.6468], ["O", 0.8174, 0.169, 0.646], ["Al", 0.2372, 0.8794, 0.7844], ["O", 0.9955, 0.0045, 0.9643], ["O", 0.4249, 0.2785, 0.9068], ["O", 0.3619, 0.0279, 0.694], ["O", 0.3246, 0.1753, 0.9633], ["Al", 0.997, 0.6789, 0.6725], ["Al", 0.363, 0.5427, 0.7649], ["Al", 0.0026, 0.2599, 0.8782], ["O", 0.3229, 0.6539, 0.6476], ["O", 0.0232, 0.1694, 0.9089], ["Al", 0.5152, 0.7437, 0.8824], ["O", 0.327, 0.0564, 0.7989], ["Mg", 0.4944, 0.3462, 0.9467], ["O", 0.1553, 0.8412, 0.9639], ["O", 0.468, 0.2067, 0.7505], ["O", 0.9777, 0.9898, 0.8235], ["Mg", 0.1439, 0.5589, 0.8771], ["O", 0.2296, 0.2447, 0.814], ["O", 0.5664, 0.3459, 0.8039], ["O", 0.3463, 0.1621, 0.6466], ["O", 0.5097, 0.6067, 0.9067], ["O", 0.0079, 0.5204, 0.647], ["O", 0.3331, 0.3841, 0.7471], ["Mg", 0.3376, 0.8511, 0.6736], ["Mg", 0.8874, 0.8157, 0.7929], ["Mg", 0.3216, 0.8248, 0.9355], ["O", 0.0967, 0.6022, 0.8343], ["Mg", 0.6345, 0.0362, 0.9325], ["O", 0.9496, 0.2028, 0.7381], ["Al", 0.1559, 0.6664, 0.7344], ["O", 0.3373, 0.5048, 0.6895], ["O", 0.8334, 0.5162, 0.6895], ["Al", 0.8271, 0.5058, 0.9483], ["Mg", 0.309, 0.2078, 0.7711], ["O", 0.7579, 0.4878, 0.9131], ["O", 0.6548, 0.8237, 0.6476], ["Mg", 0.23, 0.1127, 0.9237], ["O", 0.3046, 0.6511, 0.7441], ["Al", 0.1819, 0.5211, 0.6764], ["Al", 0.4962, 0.1858, 0.6734], ["Mg", 0.7984, 0.9954, 0.7412], ["Mg", 0.8361, 0.3339, 0.6711], ["O", 0.7098, 0.5134, 0.7527], ["Al", 0.4829, 0.7812, 0.7328], ["O", 0.1611, 0.701, 0.9058], ["O", 0.5023, 0.5219, 0.9631], ["Mg", 0.177, 0.0212, 0.6747], ["O", 0.495, 0.8066, 0.6939], ["O", 0.1713, 0.3817, 0.8613], ["O", 0.0627, 0.8005, 0.798], ["O", 0.142, 0.3096, 0.9636], ["O", 0.9565, 0.2487, 0.7957], ["O", 0.5808, 0.9574, 0.7476], ["Al", 0.0056, 0.7011, 0.8312], ["O", 0.8377, 0.6675, 0.6469], ["Al", 0.4873, 0.1682, 0.8203], ["Mg", 0.8325, 0.469, 0.7305], ["Mg", 0.0491, 0.9154, 0.7363], ["O", 0.1731, 0.1854, 0.6995], ["O", 0.0091, 0.8304, 0.6947], ["O", 0.6568, 0.8246, 0.9627]]}, "structure_after_r2scan": {"lattice_angstrom": [[9.228, 5.328, 0.0], [-9.228, 5.328, 0.0], [0.0, 0.0, 44.894]], "sites_fractional": [["Si", 0.0033, 0.5057, 0.6107], ["Si", 0.1675, 0.8326, 0.6109], ["Si", 0.0005, 0.9975, 0.6118], ["Si", 0.1675, 0.3315, 0.6033], ["Si", 0.3322, 0.6659, 0.6108], ["Si", 0.3402, 0.1666, 0.6112], ["Si", 0.5077, 0.5027, 0.6105], ["Si", 0.6668, 0.8313, 0.6111], ["Si", 0.5015, 0.9995, 0.6107], ["Si", 0.6669, 0.3344, 0.6103], ["Si", 0.8363, 0.6676, 0.6104], ["Si", 0.8306, 0.1639, 0.6108], ["C", 0.169, 0.6674, 0.5962], ["C", 0.3341, 0.9987, 0.5965], ["C", 0.1694, 0.1652, 0.5973], ["C", 0.3363, 0.5001, 0.5972], ["C", 0.4999, 0.8309, 0.5969], ["C", 0.5014, 0.3347, 0.5963], ["C", 0.6703, 0.6683, 0.596], ["C", 0.8342, 0.999, 0.5972], ["C", 0.6666, 0.1675, 0.5962], ["C", 0.8348, 0.4999, 0.5965], ["C", 0.002, 0.8332, 0.5964], ["C", 0.0007, 0.3344, 0.5972], ["Si", 0.1672, 0.6676, 0.5544], ["Si", 0.3335, 0.9995, 0.5547], ["Si", 0.167, 0.1656, 0.554], ["Si", 0.3344, 0.5005, 0.5538], ["Si", 0.4997, 0.8331, 0.5548], ["Si", 0.5006, 0.3334, 0.5545], ["Si", 0.668, 0.6672, 0.5544], ["Si", 0.8326, 0.9988, 0.555], ["Si", 0.6659, 0.1664, 0.5546], ["Si", 0.8335, 0.5002, 0.5545], ["Si", 0.9998, 0.8329, 0.5547], ["Si", 0.9994, 0.3335, 0.5539], ["C", 0.1667, 0.5, 0.5404], ["C", 0.3333, 0.8333, 0.5404], ["C", 0.1667, 1.0, 0.5404], ["C", 0.3333, 0.3333, 0.5404], ["C", 0.5, 0.6667, 0.5404], ["C", 0.5, 0.1667, 0.5404], ["C", 0.6667, 0.5, 0.5404], ["C", 0.8333, 0.8333, 0.5404], ["C", 0.6667, 1.0, 0.5404], ["C", 0.8333, 0.3333, 0.5404], ["C", 0.0, 0.6667, 0.5404], ["C", 0.0, 0.1667, 0.5404], ["Si", 0.1667, 0.5, 0.4983], ["Si", 0.3333, 0.8333, 0.4983], ["Si", 0.1667, 1.0, 0.4983], ["Si", 0.3333, 0.3333, 0.4983], ["Si", 0.5, 0.6667, 0.4983], ["Si", 0.5, 0.1667, 0.4983], ["Si", 0.6667, 0.5, 0.4983], ["Si", 0.8333, 0.8333, 0.4983], ["Si", 0.6667, 1.0, 0.4983], ["Si", 0.8333, 0.3333, 0.4983], ["Si", 0.0, 0.6667, 0.4983], ["Si", 0.0, 0.1667, 0.4983], ["C", 0.1667, 0.6667, 0.4842], ["C", 0.3333, 0.0, 0.4842], ["C", 0.1667, 0.1667, 0.4842], ["C", 0.3333, 0.5, 0.4842], ["C", 0.5, 0.8333, 0.4842], ["C", 0.5, 0.3333, 0.4842], ["C", 0.6667, 0.6667, 0.4842], ["C", 0.8333, 0.0, 0.4842], ["C", 0.6667, 0.1667, 0.4842], ["C", 0.8333, 0.5, 0.4842], ["C", 0.0, 0.8333, 0.4842], ["C", 0.0, 0.3333, 0.4842], ["Si", 0.1667, 0.6667, 0.4422], ["Si", 0.3333, 0.0, 0.4422], ["Si", 0.1667, 0.1667, 0.4422], ["Si", 0.3333, 0.5, 0.4422], ["Si", 0.5, 0.8333, 0.4422], ["Si", 0.5, 0.3333, 0.4422], ["Si", 0.6667, 0.6667, 0.4422], ["Si", 0.8333, 0.0, 0.4422], ["Si", 0.6667, 0.1667, 0.4422], ["Si", 0.8333, 0.5, 0.4422], ["Si", 0.0, 0.8333, 0.4422], ["Si", 0.0, 0.3333, 0.4422], ["C", 1.0, 0.5, 0.4283], ["C", 0.1667, 0.8333, 0.4283], ["C", 0.0, 0.0, 0.4283], ["C", 0.1667, 0.3333, 0.4283], ["C", 0.3333, 0.6667, 0.4283], ["C", 0.3333, 0.1667, 0.4283], ["C", 0.5, 0.5, 0.4283], ["C", 0.6667, 0.8333, 0.4283], ["C", 0.5, 1.0, 0.4283], ["C", 0.6667, 0.3333, 0.4283], ["C", 0.8333, 0.6667, 0.4283], ["C", 0.8333, 0.1667, 0.4283], ["Si", 1.0, 0.5, 0.3861], ["Si", 0.1667, 0.8333, 0.3861], ["Si", 0.0, 0.0, 0.3861], ["Si", 0.1667, 0.3333, 0.3861], ["Si", 0.3333, 0.6667, 0.3861], ["Si", 0.3333, 0.1667, 0.3861], ["Si", 0.5, 0.5, 0.3861], ["Si", 0.6667, 0.8333, 0.3861], ["Si", 0.5, 1.0, 0.3861], ["Si", 0.6667, 0.3333, 0.3861], ["Si", 0.8333, 0.6667, 0.3861], ["Si", 0.8333, 0.1667, 0.3861], ["C", 0.1667, 0.6667, 0.372], ["C", 0.3333, 0.0, 0.372], ["C", 0.1667, 0.1667, 0.372], ["C", 0.3333, 0.5, 0.372], ["C", 0.5, 0.8333, 0.372], ["C", 0.5, 0.3333, 0.372], ["C", 0.6667, 0.6667, 0.372], ["C", 0.8333, 0.0, 0.372], ["C", 0.6667, 0.1667, 0.372], ["C", 0.8333, 0.5, 0.372], ["C", 0.0, 0.8333, 0.372], ["C", 0.0, 0.3333, 0.372], ["H", 0.1667, 0.6667, 0.3482], ["H", 0.3333, 0.0, 0.3482], ["H", 0.1667, 0.1667, 0.3482], ["H", 0.3333, 0.5, 0.3482], ["H", 0.5, 0.8333, 0.3482], ["H", 0.5, 0.3333, 0.3482], ["H", 0.6667, 0.6667, 0.3482], ["H", 0.8333, 0.0, 0.3482], ["H", 0.6667, 0.1667, 0.3482], ["H", 0.8333, 0.5, 0.3482], ["H", 0.0, 0.8333, 0.3482], ["H", 0.0, 0.3333, 0.3482], ["Si", 0.9968, 0.4982, 0.9993], ["Si", 0.1672, 0.8337, 0.0006], ["Si", 0.9987, 0.0021, 0.0023], ["Si", 0.163, 0.3312, 0.9998], ["Si", 0.3351, 0.6665, 0.9986], ["Si", 0.3278, 0.1644, 0.9995], ["Si", 0.4984, 0.5037, 0.0002], ["Si", 0.6645, 0.8323, 0.9993], ["Si", 0.4961, 0.9973, 0.9985], ["Si", 0.6646, 0.3353, 0.0014], ["Si", 0.8324, 0.6671, 0.0019], ["Si", 0.8305, 0.1646, 0.9986], ["C", 0.1665, 0.6654, 0.0127], ["C", 0.3324, 0.0002, 0.0138], ["C", 0.1648, 0.1664, 0.0148], ["C", 0.3302, 0.4989, 0.0136], ["C", 0.4992, 0.8332, 0.0139], ["C", 0.4961, 0.3333, 0.0136], ["C", 0.6667, 0.6675, 0.0142], ["C", 0.8306, 0.9997, 0.0138], ["C", 0.665, 0.1663, 0.0125], ["C", 0.8325, 0.501, 0.0149], ["C", 0.9992, 0.8342, 0.0144], ["C", 0.9963, 0.332, 0.0134], ["Si", 0.1672, 0.6662, 0.0554], ["Si", 0.3334, 0.0, 0.0557], ["Si", 0.1667, 0.1668, 0.0563], ["Si", 0.3324, 0.4997, 0.0557], ["Si", 0.4996, 0.8332, 0.0556], ["Si", 0.4989, 0.3332, 0.0558], ["Si", 0.6665, 0.6667, 0.0562], ["Si", 0.8323, 0.0001, 0.056], ["Si", 0.6665, 0.1661, 0.0554], ["Si", 0.8332, 0.5002, 0.0565], ["Si", 1.0, 0.8337, 0.0565], ["Si", 0.999, 0.3329, 0.0556], ["C", 0.1667, 0.5, 0.07], ["C", 0.3333, 0.8333, 0.07], ["C", 0.1667, 1.0, 0.07], ["C", 0.3333, 0.3333, 0.07], ["C", 0.5, 0.6667, 0.07], ["C", 0.5, 0.1667, 0.07], ["C", 0.6667, 0.5, 0.07], ["C", 0.8333, 0.8333, 0.07], ["C", 0.6667, 1.0, 0.07], ["C", 0.8333, 0.3333, 0.07], ["C", 0.0, 0.6667, 0.07], ["C", 0.0, 0.1667, 0.07], ["Si", 0.1667, 0.5, 0.1122], ["Si", 0.3333, 0.8333, 0.1122], ["Si", 0.1667, 1.0, 0.1122], ["Si", 0.3333, 0.3333, 0.1122], ["Si", 0.5, 0.6667, 0.1122], ["Si", 0.5, 0.1667, 0.1122], ["Si", 0.6667, 0.5, 0.1122], ["Si", 0.8333, 0.8333, 0.1122], ["Si", 0.6667, 1.0, 0.1122], ["Si", 0.8333, 0.3333, 0.1122], ["Si", 0.0, 0.6667, 0.1122], ["Si", 0.0, 0.1667, 0.1122], ["C", 0.1667, 0.6667, 0.1262], ["C", 0.3333, 0.0, 0.1262], ["C", 0.1667, 0.1667, 0.1262], ["C", 0.3333, 0.5, 0.1262], ["C", 0.5, 0.8333, 0.1262], ["C", 0.5, 0.3333, 0.1262], ["C", 0.6667, 0.6667, 0.1262], ["C", 0.8333, 0.0, 0.1262], ["C", 0.6667, 0.1667, 0.1262], ["C", 0.8333, 0.5, 0.1262], ["C", 0.0, 0.8333, 0.1262], ["C", 0.0, 0.3333, 0.1262], ["Si", 0.1667, 0.6667, 0.1683], ["Si", 0.3333, 0.0, 0.1683], ["Si", 0.1667, 0.1667, 0.1683], ["Si", 0.3333, 0.5, 0.1683], ["Si", 0.5, 0.8333, 0.1683], ["Si", 0.5, 0.3333, 0.1683], ["Si", 0.6667, 0.6667, 0.1683], ["Si", 0.8333, 0.0, 0.1683], ["Si", 0.6667, 0.1667, 0.1683], ["Si", 0.8333, 0.5, 0.1683], ["Si", 0.0, 0.8333, 0.1683], ["Si", 0.0, 0.3333, 0.1683], ["C", 1.0, 0.5, 0.1822], ["C", 0.1667, 0.8333, 0.1822], ["C", 0.0, 0.0, 0.1822], ["C", 0.1667, 0.3333, 0.1822], ["C", 0.3333, 0.6667, 0.1822], ["C", 0.3333, 0.1667, 0.1822], ["C", 0.5, 0.5, 0.1822], ["C", 0.6667, 0.8333, 0.1822], ["C", 0.5, 1.0, 0.1822], ["C", 0.6667, 0.3333, 0.1822], ["C", 0.8333, 0.6667, 0.1822], ["C", 0.8333, 0.1667, 0.1822], ["Si", 1.0, 0.5, 0.2243], ["Si", 0.1667, 0.8333, 0.2243], ["Si", 0.0, 0.0, 0.2243], ["Si", 0.1667, 0.3333, 0.2243], ["Si", 0.3333, 0.6667, 0.2243], ["Si", 0.3333, 0.1667, 0.2243], ["Si", 0.5, 0.5, 0.2243], ["Si", 0.6667, 0.8333, 0.2243], ["Si", 0.5, 1.0, 0.2243], ["Si", 0.6667, 0.3333, 0.2243], ["Si", 0.8333, 0.6667, 0.2243], ["Si", 0.8333, 0.1667, 0.2243], ["C", 0.1667, 0.6667, 0.2384], ["C", 0.3333, 0.0, 0.2384], ["C", 0.1667, 0.1667, 0.2384], ["C", 0.3333, 0.5, 0.2384], ["C", 0.5, 0.8333, 0.2384], ["C", 0.5, 0.3333, 0.2384], ["C", 0.6667, 0.6667, 0.2384], ["C", 0.8333, 0.0, 0.2384], ["C", 0.6667, 0.1667, 0.2384], ["C", 0.8333, 0.5, 0.2384], ["C", 0.0, 0.8333, 0.2384], ["C", 0.0, 0.3333, 0.2384], ["H", 0.1667, 0.6667, 0.2622], ["H", 0.3333, 0.0, 0.2622], ["H", 0.1667, 0.1667, 0.2622], ["H", 0.3333, 0.5, 0.2622], ["H", 0.5, 0.8333, 0.2622], ["H", 0.5, 0.3333, 0.2622], ["H", 0.6667, 0.6667, 0.2622], ["H", 0.8333, 0.0, 0.2622], ["H", 0.6667, 0.1667, 0.2622], ["H", 0.8333, 0.5, 0.2622], ["H", 0.0, 0.8333, 0.2622], ["H", 0.0, 0.3333, 0.2622], ["O", 0.0417, 0.3482, 0.684], ["O", 0.3589, 0.8033, 0.7992], ["O", 0.5037, 0.4752, 0.8459], ["O", 0.3237, 0.5243, 0.8038], ["O", 0.9508, 0.3711, 0.8866], ["Al", 0.5148, 0.6597, 0.6725], ["O", 0.5091, 0.349, 0.6919], ["O", 0.504, 0.9985, 0.6468], ["O", 0.8502, 0.0123, 0.6965], ["O", 0.5132, 0.8289, 0.9153], ["O", 0.6428, 0.1694, 0.9018], ["Al", 0.8247, 0.9399, 0.8431], ["O", 0.0112, 0.9951, 0.6473], ["O", 0.1152, 0.0691, 0.767], ["Al", 0.9991, 0.1648, 0.9465], ["O", 0.5535, 0.6792, 0.7553], ["Mg", 0.6801, 0.0116, 0.6735], ["Al", 0.3198, 0.4045, 0.8349], ["Al", 0.4684, 0.1383, 0.891], ["O", 0.0507, 0.8971, 0.9141], ["Al", 0.6686, 0.5025, 0.6731], ["O", 0.6655, 0.6557, 0.6927], ["O", 0.7491, 0.9558, 0.8077], ["O", 0.7692, 0.2875, 0.7598], ["O", 0.0271, 0.4986, 0.7482], ["O", 0.6697, 0.3595, 0.965], ["O", 0.4058, 0.119, 0.8541], ["O", 0.1634, 0.8216, 0.6476], ["Al", 0.9455, 0.3167, 0.7617], ["Mg", 0.2029, 0.0235, 0.8345], ["O", 0.6956, 0.8156, 0.8652], ["O", 0.4895, 0.9893, 0.9626], ["Mg", 0.5665, 0.9282, 0.7923], ["Al", 0.1546, 0.8381, 0.8939], ["O", 0.6359, 0.1177, 0.8148], ["Mg", 0.7045, 0.6586, 0.7364], ["Al", 0.3507, 0.3495, 0.7074], ["O", 0.3229, 0.9851, 0.9076], ["O", 0.161, 0.658, 0.6943], ["Al", 0.2919, 0.6557, 0.8239], ["O", 0.203, 0.8319, 0.7466], ["O", 0.5278, 0.5236, 0.6464], ["O", 0.6592, 0.181, 0.6924], ["Al", 0.0682, 0.1361, 0.7979], ["Mg", 0.569, 0.4642, 0.8884], ["O", 0.8536, 0.6739, 0.9637], ["O", 0.8611, 0.8387, 0.7516], ["O", 0.6873, 0.3799, 0.86], ["Mg", 0.8523, 0.8474, 0.6748], ["Mg", 0.5308, 0.0873, 0.7271], ["Al", 0.0033, 0.8425, 0.9498], ["Al", 0.5108, 0.6807, 0.9421], ["Al", 0.6357, 0.3355, 0.7677], ["Al", 0.808, 0.1415, 0.8186], ["O", 0.8282, 0.6331, 0.8237], ["Al", 0.6606, 0.4763, 0.8317], ["O", 0.9736, 0.4925, 0.9634], ["O", 0.8335, 0.147, 0.961], ["O", 0.3522, 0.671, 0.9622], ["Al", 0.0152, 0.1868, 0.7013], ["O", 0.3762, 0.6769, 0.8584], ["O", 0.8801, 0.1261, 0.8532], ["Al", 0.7767, 0.3494, 0.8896], ["O", 0.108, 0.8374, 0.8569], ["O", 0.6606, 0.3424, 0.6471], ["O", 0.823, 0.1683, 0.6461], ["Al", 0.2504, 0.8724, 0.7846], ["O", 0.9978, 0.0002, 0.9643], ["O", 0.4344, 0.2728, 0.9068], ["O", 0.3695, 0.0268, 0.6943], ["O", 0.3251, 0.172, 0.9634], ["Al", 0.0042, 0.6762, 0.6728], ["Al", 0.3765, 0.5392, 0.7652], ["Al", 0.0167, 0.2525, 0.8784], ["O", 0.3268, 0.6516, 0.6478], ["O", 0.0407, 0.1647, 0.9095], ["Al", 0.5277, 0.736, 0.8828], ["O", 0.341, 0.0485, 0.7993], ["Mg", 0.4924, 0.3428, 0.9469], ["O", 0.1561, 0.8375, 0.9642], ["O", 0.4819, 0.2028, 0.7509], ["O", 0.9902, 0.9814, 0.8236], ["Mg", 0.1556, 0.5517, 0.8775], ["O", 0.2431, 0.2372, 0.8145], ["O", 0.5769, 0.337, 0.8043], ["O", 0.3517, 0.162, 0.647], ["O", 0.5198, 0.5991, 0.9076], ["O", 0.0101, 0.5191, 0.647], ["O", 0.3467, 0.3812, 0.7471], ["Mg", 0.344, 0.8495, 0.6738], ["Mg", 0.8989, 0.806, 0.793], ["Mg", 0.3283, 0.8197, 0.9357], ["O", 0.1101, 0.5946, 0.8347], ["Mg", 0.6407, 0.0267, 0.9335], ["O", 0.963, 0.2, 0.738], ["Al", 0.1677, 0.6608, 0.7346], ["O", 0.3459, 0.5037, 0.6898], ["O", 0.8406, 0.5155, 0.6901], ["Al", 0.8296, 0.5018, 0.9481], ["Mg", 0.3238, 0.2036, 0.7716], ["O", 0.7688, 0.4822, 0.9123], ["O", 0.6594, 0.8228, 0.6478], ["Mg", 0.2311, 0.1069, 0.9229], ["O", 0.3168, 0.6462, 0.7443], ["Al", 0.1912, 0.5195, 0.6767], ["Al", 0.5036, 0.1853, 0.6738], ["Mg", 0.8124, 0.9916, 0.7413], ["Mg", 0.8434, 0.3338, 0.6707], ["O", 0.723, 0.5091, 0.7534], ["Al", 0.4948, 0.7775, 0.7331], ["O", 0.1695, 0.6938, 0.9061], ["O", 0.5033, 0.5182, 0.9638], ["Mg", 0.1839, 0.0199, 0.6746], ["O", 0.5025, 0.8048, 0.6942], ["O", 0.1844, 0.3746, 0.8615], ["O", 0.0761, 0.7939, 0.7983], ["O", 0.1438, 0.3085, 0.9642], ["O", 0.9673, 0.2379, 0.796], ["O", 0.5934, 0.9534, 0.7478], ["Al", 0.0182, 0.6928, 0.8313], ["O", 0.8402, 0.665, 0.6473], ["Al", 0.5003, 0.16, 0.8211], ["Mg", 0.8426, 0.4608, 0.7308], ["Mg", 0.0628, 0.911, 0.7368], ["O", 0.1828, 0.1857, 0.6991], ["O", 0.0175, 0.8284, 0.6948], ["O", 0.6596, 0.822, 0.9632]]}, "definitions": "The barrier for holes is the channel's valence edge less the insulator's, and that for electrons is the insulator's conduction edge less the channel's. By our own rule, the glass's valence edge passes over one filled level for every 20 anions, which in oxides usually puts it 0.2 to 0.7 eV under the highest, and with nitrogen can put it further. Its conduction edge passes over up to as many empty levels that are spread over fewer than ten atoms.", "run_times": ["r²SCAN and HSE06 on the channel's crystal (8 atoms): 8 s on 16 vCPUs (Intel Xeon).", "melt, quench and vibrations of the glass with PET-MAD, 6 runs (131 atoms): 1,795 to 3,274 s each on 4 vCPUs (AMD EPYC, Intel Xeon).", "r²SCAN relaxation of the glass in the DFT code, 6 runs (131 atoms): 74 to 202 s each on 16 vCPUs (AMD EPYC, Intel Xeon).", "levels of the glass in the DFT code, once with HSE06 and twice with dielectric-dependent PBE0, 6 runs (131 atoms): 227 to 406 s each on 16 vCPUs (AMD EPYC).", "melt and quench of the insulator on the channel with PET-MAD, 10 runs (295 atoms): 1,283 to 3,358 s each on 16 vCPUs (AMD EPYC).", "r²SCAN relaxation of the stack in the DFT code, 10 runs (391 atoms): 166 to 356 s each on 16 vCPUs (Intel Xeon)."]}